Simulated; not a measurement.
{"formula": "Ba2PrRuO6", "space_group": "Fm-3m", "property": "dielectric response", "method": {"name": "r²SCAN finite displacements for the vibrations and the Born charges, by forces and Berry phases, and HSE06 perturbation theory for the electronic permittivity, at 0 K, in its magnetic order and averaged over that order's domains", "program": "our DFT code", "known_error": "In our tests of this method on magnetic insulators in which HSE06 gave a value, most of them with a U, the electronic permittivity was typically 5% from the measured one (12 crystals, whose mean errors reached 10%), and the static one typically 7% (15, many measured at room temperature, whose mean errors reached 21%), but no tested crystal had 4f in the core or had a moment on a 4d or 5d metal."}, "notes": ["Perturbation theory here doesn't take r²SCAN with spin, so the electronic permittivity is HSE06's, on the same structure.", "The indices and the reflectance, at normal incidence, hold well below the gap and above the vibrations, and the polarisability is by Clausius and Mossotti's relation.", "Tensors have x along a and y in the plane of a and b, and a Born tensor is that of the atom at its site's listed position, with a row for each direction of the field.", "The listed frequencies are harmonic, at Γ and transverse, with each degenerate set given once, and a negative one is imaginary. Stability away from Γ wasn't calculated.", "The remaining notes are on the crystal's structure and ground state.", "Pr is calculated as trivalent, with its 4f electrons held in the core, so their moment and levels are left out. Its PAW file is pslibrary's, regenerated with an added f projector that was set by agreement with VASP.", "Pr's filled 4f level can really lie above the anions' bands, and narrow the gap greatly.", "r²SCAN can choose the wrong magnetic order, or give one to a crystal that really has none."], "caution": "Some of these results are doubtful; see the notes after them.", "values": {"static_permittivity": null, "electronic_permittivity": 5.01, "ionic_permittivity": null, "refractive_index": 2.24, "principal_refractive_indices": [2.239, 2.239, 2.239], "birefringence": 0.0, "reflectance_below_the_gap": 0.146, "electronic_polarisability_Å3_per_formula_unit": 21.4, "static_permittivity_tensor": null, "electronic_permittivity_tensor": [[5.01, 0, 0], [0, 5.01, 0], [0, 0, 5.01]], "born_charges_e": [{"site": "Ba", "mean": 2.71}, {"site": "Pr", "mean": 5.58}, {"site": "Ru", "mean": 6.21}, {"site": "O", "mean": -2.87, "tensor": [[-5.08, 0, 0], [0, -1.77, 0], [0, 0, -1.77]]}], "infrared_active_frequencies_cm-1": [82, 188, 340, 535], "permittivity_that_each_adds": null, "other_optical_frequencies_cm-1": [-91, 84, 223, 347, 575, 775], "highest_polar_longitudinal_frequency_cm-1": 724}, "structure": {"cell": {"a": 8.554}, "sites": [["Ba", "8c", 0.25, 0.25, 0.25], ["Pr", "4a", 0, 0, 0], ["Ru", "4b", 0.5, 0.5, 0.5], ["O", "24e", 0.2719, 0, 0]], "relaxed_in": "r²SCAN", "starting_structure": "a calculated one from the Materials Project"}, "ground_state": {"method": "r²SCAN", "program": "our DFT code", "energy_above_hull_meV_per_atom": 0, "magnetic_order_without_4f_moments": "antiferromagnetic"}, "repeats": [{"of": "the dielectric response", "report": ["Where the record gives no value, any figure that this repeat has for it isn't a value either.", "The electronic permittivity wasn't repeated. ", "VASP calculated the Born charges from Berry phases, and the vibrations at Γ from displacements, in r²SCAN, for the crystal as our DFT code relaxed it, in its magnetic order and averaged over that order's domains.", "Born charges in e, as means over directions: Ba +2.71, Pr +5.56, Ru +6.19, O −2.86 (principal values −5.06, −1.76 and −1.76).", "Optical vibrations at Γ, without the longitudinal shift, in cm⁻¹: 88i (×3), 83* (×3), 84 (×3), 187* (×3), 225 (×3), 341* (×3), 347 (×3), 532* (×3), 570 (×2), 772. Those marked * are infrared-active. The lowest one's kinetic energy is 100% O, and the highest one's 100% O.", "A vibration at Γ is imaginary, at 88i cm⁻¹, so in r²SCAN the crystal would distort, unless zero-point motion or heat holds it. The ions' response is given only at a minimum.", "The f projector that our DFT code uses for Pr was set by agreement with VASP, so the two codes aren't wholly independent here.", "VASP gives no static permittivity."]}], "notes_on_the_results": {"notes": ["The static permittivity is too unsure to count as a result. A vibration at Γ is imaginary, at 91i cm⁻¹, so in r²SCAN the crystal would distort, unless zero-point motion or heat holds it. The ions' response holds only at a minimum. Moving the atoms along the vibration at 91i cm⁻¹ would lower the space group to I4/m, R-3 or C2/m, or further, depending on how its components are combined. As calculated, the static permittivity would be 35.9.", "The lowest optical vibration's kinetic energy is 100% O, and the highest one's 100% O.", "Where the gap without exact exchange is narrow or closed, as it is here, HSE06's electronic permittivity can be far off.", "Whether it has a gap depends on its magnetic state, since it is a metal in at least one other that was tried.", "The structure's symmetry forbids piezoelectricity.", "For comparison, the crystal was relaxed again and calculated wholly in PBEsol, with a U of 3.5 eV on Ru. Its volume there is 1.9% smaller. Its gap on the k-mesh is then 1.07 eV. That gives a mean electronic permittivity of 6.17 and no firm static one, with the lowest vibration at 109i cm⁻¹. That relaxation, and any run in PBEsol with phonons or Berry phases, count in this record's times, but not in its values.", "The remaining notes are on the crystal's structure and ground state.", "Without a U, the gap in r²SCAN of a compound with moments on an open d shell can be several times too narrow.", "The ground state leaves out spin–orbit coupling, which is strong on Ru, and can change or remove the moments, and with them the order and any gap."]}, "run_times": {"this_property": ["Our DFT code, r²SCAN finite-difference Γ-point phonons with their ground state (20 atoms, 72 k-points, spin-polarised): 6.2 min on 16 vCPUs (Intel Xeon).", "Our DFT code, r²SCAN single point with Berry-phase polarisation, 13 runs (20 atoms, 180 k-points, spin-polarised): 13 s to 2.0 min each on 16 vCPUs (Intel Xeon), summing to 9.7 min.", "Our DFT code, HSE06 single point (20 atoms, 36 k-points, spin-polarised): 3.5 min on 16 vCPUs (Intel Xeon).", "Our DFT code, HSE06 DFPT permittivity and Born charges with their ground state (20 atoms, 36 k-points, 144-point k-mesh for the field's response in a reduced basis, 2×2×2 k-mesh for the exact exchange in that response, spin-polarised): 1.7 h on 32 vCPUs (Intel Xeon).", "Our DFT code, PBEsol+U single point, 2 runs (20 atoms, spin-polarised): 14 s (36 k-points) and 18 s (108 k-points) on 4 vCPUs (AMD EPYC).", "Our DFT code, PBEsol+U relaxation (20 atoms, 36 k-points, spin-polarised, 5 steps): 46 s on 4 vCPUs (AMD EPYC).", "Our DFT code, PBEsol+U single point with band energies, 3 runs (20 atoms, 108 k-points, spin-polarised): from 15 s (bands at 32 k-points) to 24 s (bands at 65 k-points) on 16 vCPUs (AMD EPYC), summing to 54 s.", "Our DFT code, PBEsol+U DFPT Γ-point phonons, permittivity and Born charges with their ground state (20 atoms, 72 k-points, 144-point k-mesh for the field's response in a reduced basis, spin-polarised): 26 min on 16 vCPUs (Intel Xeon).", "Together these used 66 vCPU-hours."]}}